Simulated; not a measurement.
{"formula": "PtO2", "space_group": "Pnnm", "property": "core-level binding energy in X-ray photoemission", "of": {"line": "Pt 4f7/2"}, "method": {"name": "HSE06 without the valence electrons' spin–orbit coupling, with a core electron taken out of one atom in a supercell of 48 atoms, and the valence electrons relaxed (ΔSCF)", "program": "dft", "known_error": "In our tests without moments, this calculation in HSE06 put 15 measured lines of elements past Ti too low by 0.4 to 2.8 eV, so only differences between one element's crystals should be set against measurements."}, "notes": ["The hole leaves the supercell charged. The DFT code adds 0.19 eV for its periodic images, with the electrons' permittivity of 13.2 to 14.1 that it gives in r²SCAN.", "Counted from the valence band's top, an energy tells as much of that top as of the atom's charge, and a spectrum that is counted from the Fermi level would lie higher.", "The energies are the calculation's own, with no measured line to set their scale. In the supercell, the DFT code's search for a lower state of the electrons was off. Satellites, vibrations and surfaces are left out.", "The remaining notes are on the crystal's structure and ground state.", "The measured crystal that matches it was made under high pressure, and may be only metastable at normal pressure."], "caution": "The crystal's structure or ground state is in some doubt; see the notes after the results.", "structure": {"cell": {"a": 4.53, "b": 4.51, "c": 3.147}, "sites": [["Pt", "2a", 0, 0, 0], ["O", "4g", 0.2621, 0.3578, 0]], "relaxed_in": "r²SCAN", "starting_structure": "a measured one from the Crystallography Open Database"}, "values": {"binding_energy_from_the_valence_band_top_eV": 72.05, "counted_from": "the valence band's top"}, "ground_state": {"method": "r²SCAN", "program": "dft", "energy_above_hull_meV_per_atom": 0, "magnetic_order": "none"}, "notes_on_the_results": {"notes": ["The same calculation in plain r²SCAN gives 73.26 eV. Part of that difference is the core's own, and alike in all of the element's crystals.", "The remaining notes are on the crystal's structure and ground state.", "In our tests on compounds of Rh, Ir, Pd, Pt or Au with oxygen or a halogen, so narrow a gap in r²SCAN was typically 45 to 65% narrower than HSE06's, which may itself be too wide."]}, "run_times": {"this_property": ["HSE06 single point (6 atoms, 128 k-points): 46 s on 16 vCPUs (Intel Xeon).", "r²SCAN DFPT permittivity and Born charges with their ground state (6 atoms, 504 k-points, 2,016-point k-mesh for the field's response in a reduced basis): 1.9 min on 16 vCPUs (Intel Xeon).", "pydefect, image-charge correction: 2 s on 4 vCPUs (AMD EPYC).", "HSE06 ΔSCF core-level binding energy from a ground state and a spin-polarised core-hole run (48 atoms, 16 k-points): 23 min on 16 vCPUs (Intel Xeon).", "r²SCAN single point (6 atoms, 128 k-points): 2 s on 4 vCPUs (Intel Xeon).", "r²SCAN ΔSCF core-level binding energy from a ground state and a spin-polarised core-hole run (48 atoms, 16 k-points): 49 s on 16 vCPUs (AMD EPYC).", "Together these used 6.9 vCPU-hours."]}}